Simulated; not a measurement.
{"material": "amorphous Si₃N₄", "defect": "Lu in place of Si", "method": "These results are calculated by density functional theory, in the hybrid HSE06 unless a key names another functional. The film is modelled by 6 periodic cells, with no surface, which were chosen from 32 for a low energy, a wide gap and few dangling bonds. First learned NEP potentials quenched them from the melt at about 20 K/ps and a chosen density, with springs against gas molecules, and the learned PET-MAD-S 1.6 annealed those. r²SCAN then aged each by keeping whichever of over 100 local disturbances lowered it, and r²SCAN+rVV10 relaxed it to zero stress. Plain r²SCAN then relaxed its atoms once more. Each site is a random Si atom of a cell. The film only relaxes about the defect, and isn't melted or annealed with it, so an impurity that was there during growth may be bonded otherwise. Our plane-wave PAW DFT code relaxed each charge at fixed volume and spin, first in r²SCAN (500 eV) from distorted starts and from the neighbouring charges' structures, and then in HSE06 (450 eV) from the best of those, at Γ. Spin–orbit coupling and zero-point motion are left out. Charged cells have Kumagai and Oba's correction, and vertical levels that of Gake et al., both in our own code, with the film's dielectric constants from perturbation theory in r²SCAN, at Γ in one to three of its cells.", "known_error": "In our tests, mostly on vacancies, H and main-group guests in oxides and nitrides, a site's thermodynamic level in HSE06 moved by 0.05 eV in VASP at the same structures (root mean square), by 0.2 in a cell four times as large, and by 0.2 with 60% more starts, which moved a mean of six sites by 0.1. Most hardly moved, and a few by 1 eV or more. Those starts moved HSE06's vertical levels by 0.4 eV, and formation energies in both HSE06 and r²SCAN by 0.2, apart from two sites in Si₃N₄. Where we compared them, HSE06's gaps of such cells lay from about 1.5 eV under measured ones (SiO₂ and AlN) to about 1 over (Nb₂O₅), so whether a level near an edge is in a real film's gap isn't settled.", "check_against_measurements": "We found no measured level of an identified defect in an amorphous nitride. In HSE06, eleven vertical levels in amorphous oxides were 0.9 eV from measured absorption, photoemission and detrapping energies (root mean square), which misses our bar of 0.6, though an absorption also has the attraction that these leave out. The error in a change was 1.2 eV, against 2.1 for predicting none. HSE06's thermodynamic levels in two silicate glasses failed against redox potentials in melts: under 80% of pairs were in order, and changes were worse than predicting none. A melt compensates each charge and these cells don't, and the errors follow the defect's charge, by about 1 eV for each unit.", "definitions": "A level is the Fermi level at which two relaxed charges are equal in energy, whatever barrier lies between them. A vertical level keeps the atoms of its first charge, and has no attraction between electron and hole. Each method's edges are its own highest filled and lowest empty levels of the same cell with nothing added. They can be tail states, and they and the film's own traps can lie on the miscoordinated atoms that a fast quench leaves. U is the level at which a charge gains an electron less that at which it loses one. It is given only at sites where every carrier is on or beside the defect, and the spin on the Lu changes in both steps with no bond between anions made or broken, so its mean needn't be the difference of the mean levels. A carrier counts as spread if under about half of it lies in a sphere of 15 atoms' volume. So small a cell can't hold a shallow, hydrogen-like state. A state with no unpaired electron is spin-restricted. Each method has its own state of each charge, which is the lowest that it found, except that one with a spread carrier has to be 0.7 eV lower to count, and one with a carrier trapped elsewhere 0.5 eV. Charges that weren't tried can be lower, as the film itself can trap further carriers. A bond is any contact within 0.45 Å of the covalent radii's sum that no third atom bridges at over 80°. Formation energies have the Fermi level at the method's own valence edge, and exchange atoms with hcp Lu and Si. They leave out what the glass itself gained, where undoing the defect shows a gain. If the Lu held all the change, its formal valence would be the charge plus 4.", "charges_tried": ["0", "−1"], "sites": 6, "levels": [{"charges": "0/−1", "above_valence_edge_in_hse06_ev": {"mean": 0.55, "standard_deviation": 0.37, "sites": 6}, "below_conduction_edge_in_hse06_ev": {"mean": 3.66, "standard_deviation": 0.24, "sites": 6}, "above_valence_edge_by_site_in_hse06_ev": [0.68, 0.95, 0.61, 0.85, 0.19, 0.0], "above_valence_edge_where_all_carriers_are_on_or_beside_the_defect_in_hse06_ev": {"mean": 0.27, "standard_deviation": 0.31, "sites": 3}, "above_valence_edge_in_r2scan_ev": {"mean": 0.17, "standard_deviation": 0.18, "sites": 6}, "notes_on_hse06": ["At 3 of the 6 sites a carrier lies mainly on the film's atoms beyond the defect's first neighbours at charge 0, in a trap that the film has anyway or that the defect made.", "At 3 of the 6 sites the spin changes on the atoms beside the Lu, and hardly on the Lu itself.", "At 1 of the 6 sites it lies below the valence edge, so charge 0 is at best metastable."]}], "vertical_levels": [{"from_charge": "0", "to_charge": "−1", "above_valence_edge_in_hse06_ev": {"mean": 1.3, "standard_deviation": 0.42, "sites": 3}, "below_conduction_edge_in_hse06_ev": {"mean": 2.77, "standard_deviation": 0.28, "sites": 3}, "above_valence_edge_by_site_in_hse06_ev": [null, null, 1.64, null, 1.43, 0.83], "notes_on_hse06": ["At 3 of the 6 sites there is no value, as a carrier lay away from the defect, the orbital nearest the gap wasn't the defect's, the changed state wasn't found on it, or a calculation failed. The mean leaves such sites out."]}], "states_in_hse06": [{"charge": "0", "sites_by_where_its_carriers_lie": {"some trapped elsewhere in the film": 3, "on or beside the defect": 3}, "sites_where_it_is_the_lowest_of_the_charges_tried_somewhere_in_the_gap": 5, "sites_by_unpaired_electrons": {"1": 6}, "sites_by_element_with_most_spin": {"N": 6}, "the_guests_spin_and_bonds_are_of": "the 3 of these sites with no carrier elsewhere", "spin_on_the_added_Lu_where_the_state_has_unpaired_electrons": {"mean": -0.01, "standard_deviation": 0.0, "sites": 3}, "bonds_of_the_added_Lu": {"N": {"mean_number": 5.7, "mean_length_angstrom": 2.3}}, "formation_energy_in_r2scan_ev": {"mean": 1.22, "standard_deviation": 0.89, "sites": 6}}, {"charge": "−1", "sites_where_it_is_the_lowest_of_the_charges_tried_somewhere_in_the_gap": 6, "sites_by_unpaired_electrons": {"0": 6}, "bonds_of_the_added_Lu": {"N": {"mean_number": 5.3, "mean_length_angstrom": 2.28}}, "formation_energy_in_r2scan_ev": {"mean": 1.4, "standard_deviation": 0.77, "sites": 6}}], "film": {"cells": 6, "atoms_in_a_cell": {"N": 64, "Si": 48}, "atoms_of_all_its_cells_by_number_of_bonds_in_r2scan": {"N": {"2": 9, "3": 355, "4": 20}, "Si": {"4": 277, "5": 11}}, "density_in_r2scan_rvv10_g_per_cm3": 3.07, "static_dielectric_constant_in_r2scan": 8.51, "electronic_dielectric_constant_in_r2scan": 4.21, "gap_in_hse06_ev": 4.21, "gap_in_r2scan_ev": 3.29, "cells_found_to_trap_one_hole_stably_with_nothing_added_in_hse06": "6 of 6", "level_of_that_hole_above_valence_edge_in_hse06_ev": {"mean": 0.37, "standard_deviation": 0.08, "sites": 6}, "cells_found_to_trap_one_electron_stably_with_nothing_added_in_hse06": "6 of 6", "level_of_that_electron_above_valence_edge_in_hse06_ev": {"mean": 3.05, "standard_deviation": 0.23, "sites": 6}}, "run_times": ["a batch of r²SCAN relaxations in our DFT code, 48 runs (112 atoms): 10 to 446 s each on 16 vCPUs (AMD EPYC).", "a batch of HSE06 relaxations in our DFT code, 25 runs (112 atoms): 22 to 734 s each on 16 vCPUs (AMD EPYC).", "a batch of HSE06 single points in our DFT code, 3 runs (112 atoms): 23 to 28 s each on 16 vCPUs (AMD EPYC)."]}